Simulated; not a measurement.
{"formula": "C6H8N2O4", "space_group": "P2_1/c", "property": "relaxed structure and formation energy", "method": {"name": "r²SCAN+rVV10", "program": "dft", "known_error": "On molecular and organic crystals with hydrogen in our tests, none with a Hubbard U, it put 14 formation energies 0.1 eV per atom below their measured enthalpies, and made volumes 5% too small, on average. Its competing phases and elements may have used any of our builds. Put on one zero, their energies agreed within 0.13 meV per atom in nine of ten, but about one magnetic run in fifty ended in another state."}, "notes": ["The hull is built from a list of measured and predicted phases of these elements, in the same method. Most of those were relaxed by a learned potential and then loosely by DFT, which in a few left the potential's cell as it was.", "The formation energy leaves out zero-point energy, which matters with so much hydrogen.", "The cohesive energy is relative to free atoms, and not to free molecules.", "An organic compound can lie far above the hull and still keep, since its bonds change only over high barriers.", "The groups are judged by their atoms' distances, and leave out bonds to metals.", "A label such as C1 counts that element's sites, in the structure's order.", "The formation energy is relative to graphite, H₂ molecules, O₂ molecules and N₂ molecules.", "In a crystal of molecules, the gap in r²SCAN+rVV10 was typically 35 to 45% narrower than by G₀W₀ in our tests."], "values": {"formation_energy_eV_per_atom": -0.143, "energy_above_hull_meV_per_atom": 540, "cohesive_energy_eV_per_atom": 4.44, "band_gap_eV": 2.07, "gap_is_direct": false, "least_direct_gap_eV": 2.12, "density_g_per_cm3": 1.54, "volume_Å3_per_atom": 9.3, "magnetic_order": "none", "covalent_groups_of_non_metals_per_formula_unit": {"C6H8N2O4": 1}, "dimensions_of_bonding": 0, "is_polar": false, "nearest_neighbours_Å": {"C–H": 1.08, "O–N": 1.23, "C–C": 1.35}, "neighbours": {"C1": "1 H at 1.08 Å and 2 C at 1.35 and 1.43 Å (C–C–C 123°)", "C2": "2 C at 1.35 and 1.47 Å and 1 N at 1.46 Å", "C3": "3 H at 1.09 Å and 1 C at 1.47 Å", "H1, H2, H3 and H4": "1 C at 1.08 to 1.09 Å", "O1 and O2": "1 N at 1.23 Å", "N": "2 O at 1.23 Å (123° apart) and 1 C at 1.46 Å"}, "lowest_mixture_of_other_formulas": [{"formula": "NH4HCO3", "space_group": "Pccn", "share_of_atoms": 0.5, "formation_energy_eV_per_atom": -0.965, "structure_is_from": "the Materials Project"}, {"formula": "NH4CH2O2N", "space_group": "Ibam", "share_of_atoms": 0.275, "formation_energy_eV_per_atom": -0.731, "structure_is_from": "the Materials Project"}, {"formula": "C", "share_of_atoms": 0.225}], "energy_above_that_mixture_meV_per_atom": 540}, "measured": ["Measured at an unlisted temperature: a = 5.431 Å, b = 6.100 Å, c = 12.543 Å and β = 104.15° (CrystEngComm, 2017; COD 7227840). The relaxed volume is 7.7% smaller. In the measured cell, the relaxed fractional coordinates put every atom but H within 0.17 Å of its measured place, and every H within 0.39 Å. A measured place of H is often rough, above all where it was found with X-rays, which hardly see H and put it too near the atom that it is bonded to.", "Measured: volume 10.45 Å³/atom (180 K, diffraction).", "Measured: volume 10.07 Å³/atom (296 K, diffraction)."], "structure": {"cell": {"a": 5.256, "b": 5.929, "c": 12.321, "beta": 104.42}, "sites": [["C", "4e", 0.022, 0.018, 0.0588], ["C", "4e", 0.2049, 0.1624, 0.1166], ["C", "4e", 0.3896, 0.1932, 0.5759], ["H", "4e", 0.0933, 0.0748, 0.8946], ["H", "4e", 0.3582, 0.0163, 0.5939], ["H", "4e", 0.3643, 0.2137, 0.4861], ["H", "4e", 0.4078, 0.7333, 0.8805], ["O", "4e", 0.0736, 0.0762, 0.2795], ["O", "4e", 0.4079, 0.2041, 0.7918], ["N", "4e", 0.2288, 0.1775, 0.2372]], "relaxed_in": "r²SCAN+rVV10", "before_relaxation": {"source": "a measured one from the Crystallography Open Database", "space_group": "P2_1/c", "cell": {"a": 5.431, "b": 6.1, "c": 12.543, "beta": 104.15}, "sites": [["C", "4e", 0.028, 0.016, 0.0588], ["C", "4e", 0.1949, 0.1601, 0.1122], ["C", "4e", 0.3588, 0.1883, 0.5699], ["H", "4e", 0.0579, 0.073, 0.9019], ["H", "4e", 0.326, 0.057, 0.589], ["H", "4e", 0.327, 0.196, 0.494], ["H", "4e", 0.468, 0.707, 0.899], ["O", "4e", 0.0894, 0.0671, 0.2761], ["O", "4e", 0.4006, 0.2141, 0.7848], ["N", "4e", 0.2301, 0.1709, 0.2326]]}}, "notes_on_the_results": {"notes": ["DFT reaches this structure both by itself and after a learned potential has taken the relaxation's first steps. No distortion of lower symmetry was looked for, except any that an order of spins or orbitals brings, so the crystal may be unstable against one.", "Its volume ends 8% smaller than in the measured structure from which it began. The calculation leaves out thermal and zero-point expansion.", "The strongest bonds, judged by their lengths, form separate C₆H₈O₄N₂ groups, and the shortest contact between those is H–H at 2.38 Å. Between atoms other than H it is O–N at 2.83 Å.", "Another structure of this formula, a measured one (COD 7103920) in space group P2_1/c too, made of separate CH₂O₂ and C₄H₄N₂ groups, lies 298 meV per atom below the crystal. That structure has a formation energy of −0.441 eV per atom and 9.3 Å³ per atom, and is listed with 40 atoms in its primitive cell. On its own mesh of k-points, that structure's gap is 3.4 eV in r²SCAN+rVV10.", "The relaxed crystal is itself among the listed phases, and the Materials Project or the COD lists a sample in its space group.", "No moments survive from a start with parallel spins.", "The band gap is indirect, from the zone-boundary point k = (0.5, 0, 0) to the zone-boundary point k = (0.5, 0.5, −0.5). The least direct gap lies at a point near k = (0.5, 0.33, 0). Here k is in the reciprocal axes of the conventional cell."]}, "run_times": {"relaxation_and_ground_state": ["The learned potential PET-MAD, first guess at the structure, which DFT may not use (40 atoms): 22 s on 4 vCPUs (AMD EPYC).", "r²SCAN+rVV10 single point, 2 runs (40 atoms, 24 k-points, spin-polarised): 7 s each on 16 vCPUs (Intel Xeon).", "r²SCAN+rVV10 relaxation, 4 runs (40 atoms): from 17 s (24 k-points, 6 steps) to 30 s (24 k-points, 19 steps) on 16 vCPUs, summing to 82 s.", "r²SCAN+rVV10 single point with band energies, 2 runs (40 atoms, 30 k-points): 5 s (bands at 36 k-points) and 19 s (bands at 72 k-points) on 16 vCPUs.", "Together these used 33 vCPU-minutes."]}}